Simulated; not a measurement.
{"material": "I4/mmm In(001) on Pm-3m PrCd(110)", "family": "joints between two conductors", "design": {"substrate": "PrCd", "film": "In", "fit": 1}, "method": "One abrupt interface between two stoichiometric slabs in vacuum, at 0 K, with the film strained to the substrate. Indices are on the axes of each space group's standard setting. Each crystal was relaxed beforehand in r²SCAN+rVV10 in VASP. The learned potential PET-MAD ranked its faces and endings, and with D3 chose the arrangement, and but for magnetic metals and some other magnets set the film's thinning and inner displacements and each slab's far face, which DFT holds as they are. r²SCAN+rVV10 in our DFT code (PAW, 480 eV, dipole correction) relaxed up to 6 Å on each side of the interface, and the same atoms of each slab alone, for up to three pairs of endings. The values are those of the pair with the highest work of separation less the cost of its two cuts, which is the potential's less what the bare slabs gain in DFT.", "check_against_measurements": {"summary": "The works were compared with published values for 30 pairs. The 6 pairs of solid elements, whose values rest on estimated surface energies, were 0.27 J/m² off (root mean square), but the 24 of a metal on a carbide, nitride or boride, mostly measured as liquid drops and then raised by 28% (the median by which the solid metals' calculated surface energies exceed their liquids' measured surface tensions), were 1.3 J/m² too high on average, and their differences hardly beat predicting none (1.15 against 1.26 J/m²). The work functions of 41 faces, nearly all of elements, were 0.31 eV off, and 0.11 eV too low on average. Works between other compounds, and the distance, are unchecked. About a fifth of the library was added after this comparison: most of its magnets, ordered alloys and semimetals, every crystal of over 24 atoms, and those with Pr, Nd or a noble gas.", "properties": {"work of separation": {"bar": "missed, with an error in a change of 1.18 J/m², against a bar of 0.45 and 1.44 for predicting no change", "least_change_taken_as_resolved": "1.45 J/m²"}, "contact potential": {"bar": "missed, with an error in a change of 0.41 eV, against a bar of 0.30 and 0.82 for predicting no change", "least_change_taken_as_resolved": "0.45 eV"}}}, "warnings": ["The 4f electrons of Pr are held in the core, as for a trivalent atom, by pslibrary's PAW files with an added f projector that was set by agreement with VASP.", "Nothing tests how far the two crystals would react in time, or whether this interface could be grown. Other faces, endings or oxygen contents can give very different values."], "caution": "Some of these results are doubtful; see the notes after them.", "substrate": {"formula": "PrCd", "space_group": "Pm-3m", "face": "(110)", "cells_in_the_ending": 1, "outer_planes_before_relaxing": "PrCd, PrCd at 2.7 Å", "on_the_relaxed_bare_face": "each element's outermost atom lies at a depth of 0.0 Å for Pr and 0.1 Å for Cd", "bare_work_function_eV": 3.44}, "film": {"formula": "In", "space_group": "I4/mmm", "face": "(001)", "cells_in_the_ending": 1, "outer_planes_before_relaxing": "In, In at 2.4 Å", "note": "The lattice lengths are the unstrained crystal's, and the bare levels the strained film's.", "bare_work_function_eV": 3.97}, "fit": "6 cells of In(001) on 3 of PrCd(110), with [100] along [1-11], in 62.9 Å² and 60 atoms; the film is strained by +0.8% and −5.0% in the plane and +4.6% along its normal", "values": {"work_of_separation_J_per_m2": 1.73, "shortest_distance_across_A": 3.09, "contact_potential_eV": 0.53}, "standard_errors": {}, "definitions": {"work_of_separation_J_per_m2": "The energy to part the interface into two relaxed slabs, with the film still strained.", "shortest_distance_across_A": "The shortest distance between an atom of the substrate and one of the film.", "contact_potential_eV": "The film's work function less the substrate's, on the bare faces that join."}, "search": ["the learned potential PET-MAD, with D3's dispersion, relaxed 32 placings, and has a work of separation of 1.80 J/m² for this one", "PrCd ends, before relaxing and in one cell of its face, in PrCd, PrCd at 2.7 Å", "the potential has no spin, and was given La in place of Pr"], "other_endings": [], "bonding": "shortest distance across 3.09 Å (In–Cd, the film's atom first); contacts within 1.17 times their covalent radii and 0.7 Å of both atoms' shortest: In–Cd 9.5 per nm² at 3.09–3.32 Å, In–Pr 15.9 per nm² at 3.22–3.49 Å", "structure": {"cell_A": [[3.85, 5.444, 0.0], [-7.699, 5.444, 0.0], [0.0, 0.0, 38.4]], "symbols": "Pr Cd Pr Cd Pr Cd Pr Cd Pr Cd Pr Cd Pr Cd Pr Cd Pr Cd Pr Cd Pr Cd Pr Cd Pr Cd Pr Cd Pr Cd In In In In In In In In In In In In In In In In In In In In In In In In In In In In In In", "substrate_atoms": 30, "positions_from_the_learned_potential_A": [[-3.85, 5.44, 7.55], [-1.92, 8.17, 7.8], [-3.85, 8.16, 10.5], [-1.92, 5.45, 10.22], [-3.85, 5.44, 13.19], [-1.92, 8.17, 13.19], [-3.82, 8.22, 15.99], [-2.07, 5.42, 16.02], [-4.24, 5.05, 18.75], [-2.35, 7.87, 18.83], [-3.85, 10.89, 7.55], [-5.77, 8.17, 7.8], [-0.0, 2.72, 10.5], [-5.77, 5.45, 10.22], [0.0, 0.0, 13.19], [1.92, 2.72, 13.19], [0.05, 2.88, 15.97], [-5.76, 5.51, 15.82], [-7.33, 5.95, 18.74], [-5.38, 8.58, 18.79], [0.0, 5.44, 7.55], [-1.92, 2.72, 7.8], [-0.0, 8.16, 10.5], [1.93, 5.45, 10.22], [0.0, 5.44, 13.19], [-1.92, 2.72, 13.19], [-0.07, 8.08, 15.97], [2.06, 5.54, 16.03], [-0.03, 5.5, 18.78], [-1.93, 2.77, 18.75], [-2.19, 5.02, 30.85], [0.06, 5.47, 28.42], [-2.18, 5.02, 26.0], [0.0, 5.51, 23.5], [-2.2, 5.27, 21.26], [0.38, 3.2, 30.85], [-5.07, 9.1, 28.42], [0.38, 3.2, 26.0], [2.51, 3.61, 23.58], [0.13, 3.09, 21.11], [-4.75, 6.83, 30.85], [-2.51, 7.28, 28.42], [-4.75, 6.83, 26.0], [-2.5, 7.41, 23.59], [-4.93, 6.91, 21.3], [-0.26, 7.74, 30.85], [-1.86, 2.74, 28.42], [-0.26, 7.74, 26.0], [-1.92, 2.79, 23.56], [-0.15, 7.91, 21.11], [2.31, 5.92, 30.85], [-7.0, 6.37, 28.42], [2.31, 5.93, 26.0], [0.56, 0.91, 23.57], [2.16, 5.75, 21.24], [-2.83, 9.55, 30.85], [-4.43, 4.56, 28.42], [-2.83, 9.55, 26.0], [-4.41, 4.66, 23.56], [-2.8, 9.56, 21.33]], "relaxed_positions_A": [[-3.85, 5.44, 7.55], [-1.92, 8.17, 7.8], [-3.85, 8.16, 10.5], [-1.92, 5.45, 10.22], [-3.85, 5.44, 13.19], [-1.92, 8.17, 13.19], [-3.85, 8.19, 15.87], [-2.05, 5.39, 15.98], [-4.04, 5.18, 18.7], [-2.24, 8.03, 18.56], [-3.85, 10.89, 7.55], [-5.77, 8.17, 7.8], [-0.0, 2.72, 10.5], [-5.77, 5.45, 10.22], [0.0, 0.0, 13.19], [1.92, 2.72, 13.19], [0.06, 2.84, 15.86], [-5.78, 5.48, 15.84], [-7.52, 5.79, 18.7], [-5.48, 8.38, 18.54], [0.0, 5.44, 7.55], [-1.92, 2.72, 7.8], [-0.0, 8.16, 10.5], [1.93, 5.45, 10.22], [0.0, 5.44, 13.19], [-1.92, 2.72, 13.19], [-0.07, 8.09, 15.87], [2.04, 5.55, 15.98], [-0.01, 5.49, 18.7], [-1.93, 2.76, 18.41], [-2.1, 4.95, 31.03], [0.15, 5.4, 28.59], [-2.1, 4.95, 26.17], [0.01, 5.48, 23.59], [-2.11, 5.44, 21.27], [0.47, 3.14, 31.03], [-4.99, 9.03, 28.59], [0.47, 3.14, 26.17], [2.48, 3.53, 23.7], [-0.05, 3.0, 20.96], [-4.67, 6.77, 31.03], [-2.42, 7.22, 28.59], [-4.66, 6.77, 26.17], [-2.42, 7.46, 23.69], [-4.97, 6.99, 21.26], [-0.17, 7.67, 31.03], [-1.78, 2.68, 28.59], [-0.17, 7.68, 26.17], [-1.93, 2.78, 23.63], [0.04, 7.99, 20.97], [2.39, 5.86, 31.03], [-6.91, 6.31, 28.59], [2.39, 5.86, 26.17], [0.54, 0.85, 23.55], [2.1, 5.56, 21.27], [-2.74, 9.49, 31.03], [-4.34, 4.49, 28.59], [-2.74, 9.49, 26.17], [-4.39, 4.72, 23.57], [-2.74, 9.45, 21.26]], "largest_force_eV_per_A": 0.075}, "notes_on_the_results": {"warnings": ["The calculated cell of In differs in shape from its measured one by over 5%, so the fit and the strains may not be the real crystal's."]}, "run_times": ["structure search with the learned potential PET-MAD and D3 (60 atoms): 55 s on 16 vCPUs (AMD EPYC).", "r²SCAN+rVV10 relaxation of a slab in our DFT code, 3 runs (30 to 60 atoms): 75 to 221 s each on 16 vCPUs (Intel Xeon).", "r²SCAN+rVV10 single point of a slab in our DFT code, 3 runs (30 to 60 atoms): 43 to 149 s each on 16 vCPUs (Intel Xeon)."]}